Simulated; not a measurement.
{"formula": "Rb2Cu2PdBr6", "space_group": "C2/m", "property": "electric field gradients and quadrupole couplings", "method": {"name": "r²SCAN+rVV10", "program": "dft", "known_error": "In our tests on 74 crystals, 83 quadrupole couplings of various elements lay typically 10% from the measured ones, and within 25% four times in five, though small ones can be far off."}, "notes": ["The gradients are for atoms at rest. Vzz is the tensor's principal value of largest size. A coupling is the size of eQVzz/h, for the isotope's tabulated quadrupole moment Q (Stone, IAEA, INDC(NDS)-0833, 2021). A site's number counts its element's sites in the structure's order.", "The remaining notes are on the crystal's structure and ground state.", "r²SCAN binds monovalent Cu in halides too weakly against divalent Cu and the metal, by 0.3 to 0.5 eV for each Cu atom in our tests against measurement. So it makes the real CuCl, CuBr and CuI unstable, and halides with less Cu too stable.", "r²SCAN+rVV10 puts Cu's and Ag's filled d levels too high, so such a compound's gap is typically 1 to 2 eV too narrow, and can close."], "caution": "Some of these results are doubtful; see the notes after them.", "values": {"sites": {"Rb": {"Vzz_1e21_V_per_m2": 2.11, "asymmetry": 0.84, "isotope": "87Rb", "quadrupole_coupling_size_MHz": 6.81, "highest_NQR_line_MHz": 3.79}, "Cu": {"Vzz_1e21_V_per_m2": 9.1, "asymmetry": 0.2, "Vzz_axis": "at 78° to its shortest bond (to Br)", "isotope": "63Cu", "quadrupole_coupling_size_MHz": 48.4, "highest_NQR_line_MHz": 24.4}, "Pd": {"Vzz_1e21_V_per_m2": null}, "Br1": {"Vzz_1e21_V_per_m2": 17.1, "asymmetry": 0.04, "isotope": "79Br", "quadrupole_coupling_size_MHz": 128, "highest_NQR_line_MHz": 63.9}, "Br2": {"Vzz_1e21_V_per_m2": 32.1, "asymmetry": 0.71, "isotope": "79Br", "quadrupole_coupling_size_MHz": 239, "highest_NQR_line_MHz": 129}}}, "structure": {"cell": {"a": 14.346, "b": 7.2, "c": 6.079, "beta": 97.58}, "sites": [["Rb", "4i", 0.1993, 0, 0.7225], ["Cu", "4i", 0.4776, 0, 0.2737], ["Pd", "2a", 0, 0, 0], ["Br", "4i", 0.3144, 0, 0.2509], ["Br", "8j", 0.0758, 0.2375, 0.254]], "relaxed_in": "r²SCAN+rVV10", "starting_structure": "a calculated one from the Alexandria database"}, "ground_state": {"method": "r²SCAN+rVV10", "program": "dft", "energy_above_hull_meV_per_atom": 16, "magnetic_order": "none"}, "notes_on_the_results": {"notes": ["In 10²¹ V/m², Vzz comes out as −11.0 (asymmetry 0.00) at Pd. That isn't given as a value, since it's what is left of large parts that cancel, on which our codes have disagreed.", "By Löwdin's projections, Cu's d orbitals hold 9.82 electrons, and dxy + dx²−y² − (dxz + dyz)/2 − dz² is −0.01, with z along the axis of Vzz. These counts move charge from anions to cations, so they compare only between sites with like neighbours, and to about 0.03 electron. A positive imbalance makes Vzz more positive, but uneven p orbitals, which aren't counted, often outweigh it.", "Where the asymmetry is near 1, Vzz's sign and axis say little."]}, "run_times": {"this_property": ["r²SCAN+rVV10 single point with electric field gradients (11 atoms, 147 k-points): 11 s on 16 vCPUs (Intel Xeon).", "r²SCAN+rVV10 single point (11 atoms, 147 k-points): 15 s on 16 vCPUs (Intel Xeon).", "Together these used 6.9 vCPU-minutes."]}}